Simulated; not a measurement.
{"material": "I-42d ZnSnAs₂(101) on Fdd2 PdF₄(110)", "family": "junctions of semiconductors and insulators", "design": {"substrate": "PdF4", "film": "ZnSnAs2", "fit": 1}, "method": "One abrupt interface between two stoichiometric slabs in vacuum, at 0 K, with the film strained to the substrate. Indices are on the axes of each space group's standard setting. Each crystal was relaxed beforehand in r²SCAN+rVV10 in VASP. The learned potential PET-MAD ranked its faces and endings, and with D3 chose the arrangement, and but for magnetic metals and some other magnets set the film's thinning and inner displacements and each slab's far face, which DFT holds as they are. r²SCAN+rVV10 in our DFT code (PAW, 480 eV, dipole correction) relaxed up to 6 Å on each side of the interface, and the same atoms of each slab alone, for up to three pairs of endings. The values are those of the pair with the highest work of separation less the cost of its two cuts, which is the potential's less what the bare slabs gain in DFT. Band edges are those of the unstrained bulk crystals in HSE06, plus any spin–orbit shift from r²SCAN in VASP, lined up by the atoms' potentials in each slab's middle, and followed to the interface along any field there.", "check_against_measurements": {"summary": "The valence offsets were compared with published measurements on 103 pairs, whatever face was measured, and the conduction offsets on 40, many of them derived from measured gaps. They were 0.91 and 0.93 eV off (root mean square). Half of the valence offsets were within 0.38 eV, but 19 missed by over 1 eV, and the worst by 3.9 eV. Sorted afterwards, those with a face that is said to be made neutral by a partly filled plane, or with a warning of a field, did no better than predicting no change, and those with a gap of over 6 eV were about 1.2 eV off. The work and the dipole are unchecked. About a fifth of the library was added after this comparison: most of its magnets, ordered alloys and semimetals, every crystal of over 24 atoms, and those with Pr, Nd or a noble gas.", "properties": {"valence offset": {"bar": "missed, with a mean error in a change of 0.92 eV, against a bar of 0.35 and 1.76 for predicting no change", "least_change_taken_as_resolved": "0.95 eV"}, "conduction offset": {"bar": "missed, with a mean error in a change of 0.70 eV, against a bar of 0.35 and 1.42 for predicting no change", "least_change_taken_as_resolved": "0.95 eV"}}}, "known_limit": "Our DFT code often warns that a k-mesh, which is shifted off Γ, lacks the crystal's symmetry. For 107 bulk crystals with that warning, the HSE06 gaps were within 0.1 eV of VASP's. Its effect on the slabs is untested.", "warnings": ["Nothing tests how far the two crystals would react in time, or whether this interface could be grown. Other faces, endings or oxygen contents can give very different values."], "caution": "Some of these results are doubtful; see the notes after them.", "substrate": {"formula": "PdF4", "space_group": "Fdd2", "lattice_lengths_A": [9.1, 9.437, 5.586], "face": "(110)", "cells_in_the_ending": 1, "outer_planes_before_relaxing": "F, F at 0.6 Å, Pd₂F₂ at 1.8 Å, F₂ at 2.1 Å (the cut goes through a plane of F₂, and leaves it partly filled, with F)", "on_the_relaxed_bare_face": "each element's outermost atom lies at a depth of 0.0 Å for F and 1.8 Å for Pd", "hse06_gap_eV": 2.96, "r2scan_rvv10_gap_without_spin_orbit_coupling_eV": 1.27, "spin_orbit_coupling_included": true, "bare_ionisation_energy_eV": 10.72, "bare_electron_affinity_eV": 7.77}, "film": {"formula": "ZnSnAs2", "space_group": "I-42d", "lattice_lengths_A": [5.851, 5.851, 11.709], "face": "(101)", "cells_in_the_ending": 2, "outer_planes_before_relaxing": "Zn, As at 0.7 Å, Zn at 1.3 Å, As₂ at 1.8 Å", "on_the_relaxed_bare_face": "each element's outermost atom lies at a depth of 0.0 Å for As, 0.6 Å for Zn and 2.2 Å for Sn", "note": "The lattice lengths are the unstrained crystal's, and the bare levels the strained film's.", "hse06_gap_eV": 0.64, "r2scan_rvv10_gap_without_spin_orbit_coupling_eV": 0.35, "spin_orbit_coupling_included": true, "bare_ionisation_energy_eV": 4.97, "bare_electron_affinity_eV": 4.33}, "fit": "2 cells of ZnSnAs₂(101) on 2 of PdF₄(110), with [010] along [001], in 73.2 Å² and 220 atoms; the film is strained by +0.2% and −4.5% in the plane and +2.1% along its normal", "values": {"valence_offset_eV": 2.02, "conduction_offset_eV": -0.29, "work_of_separation_J_per_m2": 1.36, "shortest_distance_across_A": 1.94, "interface_dipole_eV": -3.73, "alignment": "straddling (type I), with the lower conduction edge in ZnSnAs₂ and the higher valence edge in ZnSnAs₂"}, "standard_errors": {}, "definitions": {"valence_offset_eV": "The film's valence edge less the substrate's.", "conduction_offset_eV": "The film's conduction edge less the substrate's.", "work_of_separation_J_per_m2": "The energy to part the interface into two relaxed slabs, with the film still strained.", "shortest_distance_across_A": "The shortest distance between an atom of the substrate and one of the film.", "interface_dipole_eV": "How far joining raises the film's levels against the substrate's, from where a common vacuum level puts them."}, "search": ["the learned potential PET-MAD, with D3's dispersion, relaxed 32 placings, and has a work of separation of 1.52 J/m² for this one", "PdF₄ ends, before relaxing and in one cell of its face, in F, F at 0.6 Å, Pd₂F₂ at 1.8 Å, F₂ at 2.1 Å (the cut goes through a plane of F₂, and leaves it partly filled, with F)", "ZnSnAs₂(101) is made neutral by a partly filled outer plane, and ends, before relaxing and in 2 cells of its face, in Zn, As at 0.7 Å, Zn at 1.3 Å, As₂ at 1.8 Å"], "other_endings": [], "bonding": "shortest distance across 1.94 Å (Zn–F, the film's atom first); contacts within 1.17 times their covalent radii and 0.7 Å of both atoms' shortest: Zn–F 5.5 per nm² at 1.94–2.08 Å, As–Pd 1.4 per nm² at 2.50 Å", "structure": {"cell_A": [[5.586, 0.0, 0.0], [0.0, 13.11, 0.0], [0.0, 0.0, 64.0]], "symbols": "F F F F Pd Pd F F F F F F F F Pd Pd F F F F F F F F Pd Pd F F F F F F F F Pd Pd F F F F F F F F Pd Pd F F F F F F F F Pd Pd F F F F F F F F Pd Pd F F F F F F F F Pd Pd F F F F F F F F Pd Pd F F F F F F F F Pd Pd F F F F F F F F Pd Pd F F F F F F F F Pd Pd F F F F F F F F Pd Pd F F F F F F F F Pd Pd F F F F Zn As Zn As As Sn Sn As As Sn Sn As As Zn Zn As As Zn Zn As As Sn Sn As As Sn Sn As As Zn Zn As As Zn Zn As As Sn Sn As As Sn Sn As As Zn Zn As As Zn Zn As As Sn Sn As As Sn Sn As As Zn Zn As As Zn Zn As As Sn Sn As As Sn Sn As As Zn As Zn", "substrate_atoms": 140, "positions_from_the_learned_potential_A": [[5.56, 5.59, 6.7], [0.2, 2.62, 7.12], [4.19, 0.56, 8.34], [1.39, 0.6, 8.39], [5.47, 5.81, 8.53], [1.31, 2.52, 8.58], [1.38, 4.46, 8.73], [4.21, 4.48, 8.68], [0.03, 2.36, 9.9], [2.75, 2.42, 9.97], [5.54, 6.06, 10.51], [2.83, 6.07, 10.56], [1.42, 3.99, 11.7], [4.18, 4.02, 11.7], [2.7, 2.67, 11.89], [4.1, 5.95, 11.88], [4.19, 1.32, 12.05], [1.43, 1.35, 12.08], [2.84, 5.82, 13.23], [0.0, 5.83, 13.24], [2.79, 2.93, 13.81], [0.05, 2.94, 13.82], [4.24, 0.86, 14.98], [1.4, 0.87, 14.99], [5.5, 6.08, 15.16], [1.31, 2.8, 15.16], [1.4, 4.73, 15.34], [4.24, 4.74, 15.35], [0.05, 2.66, 16.51], [2.79, 2.67, 16.52], [0.0, 6.32, 17.09], [2.84, 6.33, 17.1], [1.44, 4.26, 18.25], [4.19, 4.26, 18.26], [2.71, 2.92, 18.44], [4.11, 6.2, 18.44], [4.19, 1.57, 18.62], [1.44, 1.58, 18.63], [2.84, 6.06, 19.78], [0.0, 6.07, 19.79], [2.79, 3.17, 20.36], [0.05, 3.18, 20.37], [4.24, 1.1, 21.53], [1.4, 1.11, 21.54], [5.5, 6.32, 21.72], [1.31, 3.04, 21.72], [1.4, 4.97, 21.89], [4.24, 4.98, 21.9], [0.05, 2.9, 23.06], [2.79, 2.91, 23.07], [0.0, 0.01, 23.64], [2.84, 0.02, 23.65], [1.42, 4.49, 24.87], [4.17, 4.53, 24.85], [2.7, 3.17, 25.02], [4.1, 6.46, 25.0], [4.19, 1.82, 25.19], [1.44, 1.84, 25.22], [2.85, 6.36, 26.37], [5.51, 6.44, 26.46], [2.75, 3.42, 27.01], [5.51, 3.32, 27.05], [4.21, 1.13, 28.42], [1.47, 1.35, 28.29], [0.09, 12.98, 28.22], [1.33, 3.33, 28.38], [1.3, 5.3, 28.5], [4.01, 5.44, 28.83], [5.55, 3.24, 29.81], [0.19, 13.11, 30.14], [5.56, 12.15, 6.7], [0.2, 9.18, 7.12], [4.19, 7.11, 8.34], [1.39, 7.15, 8.39], [5.47, 12.36, 8.53], [1.31, 9.08, 8.58], [1.38, 11.01, 8.73], [4.21, 11.03, 8.68], [0.03, 8.91, 9.9], [2.75, 8.97, 9.97], [5.54, 12.61, 10.51], [2.83, 12.63, 10.56], [1.42, 10.54, 11.7], [4.18, 10.57, 11.7], [2.7, 9.22, 11.89], [4.1, 12.5, 11.88], [4.19, 7.88, 12.05], [1.43, 7.9, 12.08], [2.84, 12.38, 13.23], [0.0, 12.39, 13.24], [2.79, 9.48, 13.81], [0.05, 9.49, 13.82], [4.24, 7.41, 14.98], [1.4, 7.42, 14.99], [5.5, 12.63, 15.16], [1.31, 9.36, 15.16], [1.4, 11.29, 15.34], [4.24, 11.3, 15.35], [0.05, 9.22, 16.51], [2.79, 9.23, 16.52], [0.0, 12.88, 17.09], [2.84, 12.89, 17.1], [1.44, 10.81, 18.25], [4.19, 10.82, 18.26], [2.71, 9.47, 18.44], [4.11, 12.75, 18.44], [4.19, 8.13, 18.62], [1.44, 8.14, 18.63], [2.84, 12.61, 19.78], [0.0, 12.62, 19.79], [2.79, 9.72, 20.36], [0.05, 9.73, 20.37], [4.24, 7.65, 21.53], [1.4, 7.66, 21.54], [5.5, 12.87, 21.72], [1.31, 9.59, 21.72], [1.4, 11.53, 21.89], [4.24, 11.53, 21.9], [0.05, 9.46, 23.06], [2.79, 9.47, 23.07], [0.0, 6.56, 23.64], [2.84, 6.57, 23.65], [1.43, 11.02, 24.84], [4.2, 11.06, 24.81], [2.72, 9.71, 24.97], [4.11, 13.0, 24.97], [4.21, 8.39, 25.16], [1.46, 8.38, 25.16], [2.89, 12.88, 26.36], [0.05, 12.88, 26.26], [2.82, 9.89, 26.91], [0.11, 9.81, 27.03], [4.16, 8.03, 28.51], [1.43, 7.86, 28.29], [5.44, 6.66, 28.4], [1.47, 9.81, 28.33], [1.62, 11.75, 28.35], [4.43, 11.61, 28.45], [0.46, 9.82, 29.93], [5.49, 6.71, 30.38], [1.0, 11.65, 56.74], [4.97, 10.11, 57.3], [0.58, 8.44, 56.02], [2.58, 0.04, 55.9], [5.02, 6.29, 55.98], [3.84, 10.98, 55.11], [0.74, 4.5, 54.66], [4.97, 2.35, 54.64], [2.25, 9.03, 54.37], [1.06, 0.52, 53.79], [3.83, 7.06, 53.77], [5.23, 11.59, 52.96], [2.52, 4.99, 52.89], [1.03, 9.69, 52.39], [3.94, 3.02, 52.48], [2.59, 1.13, 51.75], [5.38, 7.69, 51.75], [3.85, 12.28, 51.09], [1.05, 5.72, 51.09], [2.43, 10.38, 50.53], [5.22, 3.83, 50.53], [3.84, 8.35, 49.75], [1.05, 1.79, 49.75], [5.08, 12.94, 49.08], [2.28, 6.38, 49.08], [1.05, 10.97, 48.41], [3.84, 4.42, 48.41], [5.23, 8.94, 47.63], [2.43, 2.38, 47.63], [1.06, 7.04, 47.07], [3.85, 0.48, 47.07], [2.58, 11.62, 46.41], [5.38, 5.07, 46.41], [3.85, 9.66, 45.74], [1.05, 3.1, 45.74], [2.43, 7.76, 45.19], [5.22, 1.21, 45.19], [3.84, 5.73, 44.41], [1.05, 12.28, 44.41], [5.08, 10.32, 43.73], [2.28, 3.76, 43.73], [1.05, 8.35, 43.06], [3.84, 1.8, 43.06], [5.23, 6.32, 42.28], [2.43, 12.87, 42.28], [1.06, 4.42, 41.73], [3.85, 10.97, 41.73], [2.58, 9.01, 41.06], [5.38, 2.45, 41.06], [3.85, 7.04, 40.4], [1.05, 0.48, 40.4], [2.43, 5.14, 39.84], [5.22, 11.7, 39.84], [3.84, 3.11, 39.06], [1.05, 9.66, 39.06], [5.08, 7.7, 38.39], [2.28, 1.14, 38.39], [1.05, 5.73, 37.72], [3.84, 12.29, 37.72], [5.23, 3.7, 36.94], [2.43, 10.25, 36.94], [1.06, 1.8, 36.38], [3.85, 8.35, 36.38], [2.57, 6.41, 35.69], [5.4, 12.9, 35.76], [3.88, 4.47, 35.06], [1.13, 11.0, 34.94], [2.42, 2.6, 34.59], [5.32, 9.04, 34.53], [3.64, 0.4, 33.91], [1.11, 7.02, 33.56], [5.03, 5.08, 33.01], [2.11, 11.71, 32.78], [1.08, 3.14, 32.39], [3.64, 9.58, 32.61], [5.49, 0.85, 32.19], [2.34, 7.73, 31.34], [3.77, 5.76, 30.89], [2.76, 3.53, 30.43], [4.26, 1.7, 30.25]], "relaxed_positions_A": [[5.56, 5.59, 6.7], [0.2, 2.62, 7.12], [4.19, 0.56, 8.34], [1.39, 0.6, 8.39], [5.47, 5.81, 8.53], [1.31, 2.52, 8.58], [1.38, 4.46, 8.73], [4.21, 4.48, 8.68], [0.03, 2.36, 9.9], [2.75, 2.42, 9.97], [5.54, 6.06, 10.51], [2.83, 6.07, 10.56], [1.42, 3.99, 11.7], [4.18, 4.02, 11.7], [2.7, 2.67, 11.89], [4.1, 5.95, 11.88], [4.19, 1.32, 12.05], [1.43, 1.35, 12.08], [2.84, 5.82, 13.23], [0.0, 5.83, 13.24], [2.79, 2.93, 13.81], [0.05, 2.94, 13.82], [4.24, 0.86, 14.98], [1.4, 0.87, 14.99], [5.5, 6.08, 15.16], [1.31, 2.8, 15.16], [1.4, 4.73, 15.34], [4.24, 4.74, 15.35], [0.05, 2.66, 16.51], [2.79, 2.67, 16.52], [0.0, 6.32, 17.09], [2.84, 6.33, 17.1], [1.44, 4.26, 18.25], [4.19, 4.26, 18.26], [2.71, 2.92, 18.44], [4.11, 6.2, 18.44], [4.19, 1.57, 18.62], [1.44, 1.58, 18.63], [2.84, 6.06, 19.78], [0.0, 6.07, 19.79], [2.79, 3.17, 20.36], [0.05, 3.18, 20.37], [4.24, 1.1, 21.53], [1.4, 1.11, 21.54], [5.5, 6.32, 21.72], [1.31, 3.04, 21.72], [1.4, 4.97, 21.89], [4.24, 4.98, 21.9], [0.05, 2.9, 23.06], [2.79, 2.91, 23.07], [0.0, 0.01, 23.64], [2.84, 0.02, 23.65], [1.44, 4.49, 24.84], [4.18, 4.51, 24.83], [2.7, 3.16, 25.02], [4.11, 6.44, 25.0], [4.18, 1.8, 25.19], [1.44, 1.82, 25.21], [2.88, 6.33, 26.38], [5.52, 6.39, 26.42], [2.76, 3.42, 26.98], [5.52, 3.38, 26.99], [4.21, 1.16, 28.37], [1.46, 1.34, 28.2], [0.08, 12.97, 28.18], [1.31, 3.31, 28.37], [1.29, 5.29, 28.52], [4.0, 5.42, 28.86], [5.51, 3.21, 29.77], [0.12, 13.17, 30.1], [5.56, 12.15, 6.7], [0.2, 9.18, 7.12], [4.19, 7.11, 8.34], [1.39, 7.15, 8.39], [5.47, 12.36, 8.53], [1.31, 9.08, 8.58], [1.38, 11.01, 8.73], [4.21, 11.03, 8.68], [0.03, 8.91, 9.9], [2.75, 8.97, 9.97], [5.54, 12.61, 10.51], [2.83, 12.63, 10.56], [1.42, 10.54, 11.7], [4.18, 10.57, 11.7], [2.7, 9.22, 11.89], [4.1, 12.5, 11.88], [4.19, 7.88, 12.05], [1.43, 7.9, 12.08], [2.84, 12.38, 13.23], [0.0, 12.39, 13.24], [2.79, 9.48, 13.81], [0.05, 9.49, 13.82], [4.24, 7.41, 14.98], [1.4, 7.42, 14.99], [5.5, 12.63, 15.16], [1.31, 9.36, 15.16], [1.4, 11.29, 15.34], [4.24, 11.3, 15.35], [0.05, 9.22, 16.51], [2.79, 9.23, 16.52], [0.0, 12.88, 17.09], [2.84, 12.89, 17.1], [1.44, 10.81, 18.25], [4.19, 10.82, 18.26], [2.71, 9.47, 18.44], [4.11, 12.75, 18.44], [4.19, 8.13, 18.62], [1.44, 8.14, 18.63], [2.84, 12.61, 19.78], [0.0, 12.62, 19.79], [2.79, 9.72, 20.36], [0.05, 9.73, 20.37], [4.24, 7.65, 21.53], [1.4, 7.66, 21.54], [5.5, 12.87, 21.72], [1.31, 9.59, 21.72], [1.4, 11.53, 21.89], [4.24, 11.53, 21.9], [0.05, 9.46, 23.06], [2.79, 9.47, 23.07], [0.0, 6.56, 23.64], [2.84, 6.57, 23.65], [1.46, 11.02, 24.82], [4.2, 11.05, 24.78], [2.73, 9.7, 24.97], [4.12, 12.98, 24.96], [4.21, 8.37, 25.16], [1.48, 8.36, 25.17], [2.91, 12.84, 26.36], [0.06, 12.84, 26.2], [2.85, 9.89, 26.9], [0.1, 9.87, 26.95], [4.16, 8.02, 28.42], [1.42, 7.84, 28.21], [5.43, 6.64, 28.38], [1.47, 9.8, 28.3], [1.63, 11.75, 28.36], [4.42, 11.61, 28.43], [0.45, 9.8, 29.89], [5.47, 6.74, 30.34], [1.01, 11.67, 56.8], [4.98, 10.13, 57.37], [0.59, 8.46, 56.08], [2.59, 0.06, 55.96], [5.04, 6.31, 56.05], [3.85, 11.0, 55.17], [0.75, 4.52, 54.72], [4.99, 2.37, 54.7], [2.27, 9.05, 54.44], [1.08, 0.54, 53.86], [3.84, 7.08, 53.84], [5.24, 11.61, 53.02], [2.53, 5.0, 52.95], [1.04, 9.7, 52.45], [3.96, 3.04, 52.54], [2.61, 1.15, 51.81], [5.39, 7.71, 51.81], [3.86, 12.3, 51.15], [1.07, 5.74, 51.15], [2.45, 10.4, 50.6], [5.24, 3.84, 50.6], [3.86, 8.37, 49.82], [1.06, 1.81, 49.82], [5.09, 12.96, 49.14], [2.3, 6.4, 49.14], [1.06, 10.99, 48.47], [3.86, 4.44, 48.47], [5.24, 8.96, 47.69], [2.45, 2.4, 47.69], [1.07, 7.06, 47.14], [3.86, 0.5, 47.14], [2.6, 11.64, 46.47], [5.39, 5.09, 46.47], [3.86, 9.68, 45.8], [1.07, 3.12, 45.8], [2.45, 7.78, 45.25], [5.24, 1.23, 45.25], [3.86, 5.75, 44.47], [1.06, 12.3, 44.47], [5.09, 10.34, 43.8], [2.3, 3.78, 43.8], [1.06, 8.37, 43.13], [3.86, 1.82, 43.13], [5.24, 6.34, 42.35], [2.45, 12.89, 42.35], [1.07, 4.44, 41.79], [3.86, 10.99, 41.79], [2.6, 9.02, 41.12], [5.39, 2.47, 41.12], [3.86, 7.06, 40.46], [1.07, 0.5, 40.46], [2.45, 5.16, 39.9], [5.24, 11.72, 39.9], [3.86, 3.13, 39.13], [1.06, 9.68, 39.13], [5.09, 7.72, 38.45], [2.3, 1.16, 38.45], [1.06, 5.75, 37.78], [3.86, 12.31, 37.78], [5.24, 3.72, 37.0], [2.45, 10.27, 37.0], [1.07, 1.82, 36.45], [3.86, 8.37, 36.45], [2.57, 6.43, 35.74], [5.42, 12.9, 35.84], [3.94, 4.51, 35.1], [1.14, 10.98, 35.0], [2.48, 2.64, 34.66], [5.3, 9.05, 34.55], [3.69, 0.44, 34.02], [1.11, 7.04, 33.6], [5.06, 5.08, 33.01], [2.12, 11.8, 32.86], [1.13, 3.11, 32.47], [3.61, 9.6, 32.65], [5.52, 0.84, 32.28], [2.36, 7.72, 31.39], [3.78, 5.71, 30.9], [2.73, 3.47, 30.42], [4.28, 1.64, 30.25]], "largest_force_eV_per_A": 0.053}, "notes_on_the_results": {"warnings": ["The slab of PdF₄ carries a field, by which its levels are put 0.27 eV lower at the interface than in its middle. The values are less sure for that.", "Alone, the slab of PdF₄ has states deep in its gap, as a face that isn't fully reconstructed does. Its bare levels, the dipole and the work may therefore be far from a real surface's, and so may the line-up where the crystals hardly bond.", "ZnSnAs₂'s bare levels, and so the dipole, are those of its partly filled plane, and may be far from a real surface's. So may the line-up, where the crystals hardly bond.", "The joined cell has next to no gap in r²SCAN, so the offsets depend on how the states there are filled.", "The calculated cell of PdF₄ differs in shape from its measured one by over 5%, so the fit and the strains may not be the real crystal's."]}, "run_times": ["structure search with the learned potential PET-MAD and D3 (220 atoms): 758 s on 16 vCPUs (AMD EPYC).", "r²SCAN+rVV10 potentials and edges of a bulk crystal in our DFT code, 2 runs (8 to 10 atoms): 6 to 9 s each on 16 vCPUs (AMD EPYC).", "HSE06 band edges of a bulk crystal in our DFT code, 2 runs (8 to 10 atoms): 9 to 19 s each on 16 vCPUs (AMD EPYC, Intel Xeon).", "r²SCAN+rVV10 relaxation of a slab in our DFT code, 3 runs (80 to 220 atoms): 153 to 1,805 s each on 16 vCPUs (AMD EPYC, Intel Xeon).", "r²SCAN+rVV10 single point of a slab in our DFT code, 3 runs (80 to 220 atoms): 96 to 665 s each on 16 vCPUs (AMD EPYC)."]}